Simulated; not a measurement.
{"formula": "C20H19NO4S", "space_group": "P1", "property": "band gap", "method": {"name": "HSE06, without phonons or spin–orbit coupling, but for the values that name the coupling", "program": "dft", "known_error": ""}, "notes": ["Coordinates of k are in the reciprocal axes of the conventional cell."], "structure": {"cell": {"a": 5.396, "b": 7.996, "c": 10.474, "alpha": 99.94, "beta": 104.63, "gamma": 93.65}, "sites": [["C", "1a", 0, 0, 0], ["C", "1a", -0.0016, 0.171, 0.9581], ["C", "1a", 0.0038, 0.4914, 0.8856], ["C", "1a", 0.0498, 0.0102, 0.1518], ["C", "1a", 0.1447, 0.5199, 0.3109], ["C", "1a", 0.1644, 0.2164, 0.8839], ["C", "1a", 0.1669, 0.3762, 0.848], ["C", "1a", 0.1796, 0.5796, 0.447], ["C", "1a", 0.2253, 0.0754, 0.4498], ["C", "1a", 0.3065, 0.1069, 0.2305], ["C", "1a", 0.3248, 0.5744, 0.2474], ["C", "1a", 0.396, 0.6929, 0.522], ["C", "1a", 0.4231, 0.7531, 0.6673], ["C", "1a", 0.5387, 0.6891, 0.3209], ["C", "1a", 0.5635, 0.2612, 0.5928], ["C", "1a", 0.5763, 0.7471, 0.4581], ["C", "1a", 0.5978, 0.2461, 0.451], ["C", "1a", 0.6744, 0.8517, 0.7527], ["C", "1a", 0.829, 0.2851, 0.9918], ["C", "1a", 0.8331, 0.4446, 0.9565], ["H", "1a", -0.0231, 0.4318, 0.2532], ["H", "1a", 0.0111, 0.6167, 0.86], ["H", "1a", 0.0441, 0.8814, 0.1744], ["H", "1a", 0.041, 0.5408, 0.4984], ["H", "1a", 0.1442, 0.9296, 0.9639], ["H", "1a", 0.295, 0.1273, 0.8571], ["H", "1a", 0.2985, 0.4123, 0.7921], ["H", "1a", 0.2976, 0.5266, 0.1409], ["H", "1a", 0.5118, 0.3861, 0.631], ["H", "1a", 0.6121, 0.3693, 0.4206], ["H", "1a", 0.679, 0.733, 0.2725], ["H", "1a", 0.6892, 0.9784, 0.7268], ["H", "1a", 0.693, 0.2483, 0.0452], ["H", "1a", 0.7306, 0.2325, 0.6655], ["H", "1a", 0.7461, 0.8345, 0.5134], ["H", "1a", 0.7043, 0.5341, 0.9846], ["H", "1a", 0.7617, 0.1789, 0.4376], ["H", "1a", 0.838, 0.7894, 0.7309], ["H", "1a", 0.8966, 0.0684, 0.1888], ["O", "1a", 0.0301, 0.9777, 0.4144], ["O", "1a", 0.2478, 0.7217, 0.7172], ["O", "1a", 0.3489, 0.1353, 0.5803], ["O", "1a", 0.4695, 0.1577, 0.1802], ["N", "1a", 0.3586, 0.1434, 0.3703], ["S", "1a", 0.6834, 0.8739, 0.928]], "relaxed_in": "r²SCAN+rVV10", "starting_structure": "a measured one from the Crystallography Open Database"}, "values": {"band_gap_eV": 3.36, "gap_type": "indirect, but nearly direct", "valence_top_at": "zone-boundary point k = (0.5, 0, 0)", "conduction_bottom_at": "zone-boundary point k = (0.5, −0.5, 0)", "least_direct_gap_eV": 3.38, "least_direct_gap_at": "zone-boundary point k = (0.5, 0, 0)", "band_gap_with_spin_orbit_eV": 3.36}, "ground_state": {"method": "r²SCAN+rVV10", "program": "dft", "energy_above_hull_meV_per_atom": 190, "band_gap_eV": 2.39, "magnetic_order": "none"}, "notes_on_the_results": {"notes": ["Spin–orbit coupling doesn't change the gap in r²SCAN on this structure, and so is taken not to change HSE06's."]}, "run_times": {"this_property": ["HSE06 single point with band energies (45 atoms, 30 k-points, bands at 6 k-points): 33 s on 32 vCPUs (AMD EPYC).", "r²SCAN single point, 2 runs (45 atoms): 9 s (24 k-points) and 19 s (84 k-points) on 16 vCPUs (AMD EPYC).", "r²SCAN single point with band energies, 2 runs (45 atoms, 24 k-points): 14 s (bands at 29 k-points) and 27 s (bands at 108 k-points) on 16 vCPUs (AMD EPYC).", "r²SCAN+SOC single point with band energies (45 atoms, 24 k-points, with a search for the band edges over many further k-points): 2.1 min on 16 vCPUs (AMD EPYC).", "Together these used 70 vCPU-minutes.", "Of these, the runs added for a study of the band edges with spin–orbit coupling (methods run: r²SCAN, r²SCAN+SOC) used 53 vCPU-minutes.", "A calculation may also rest on runs that weren't added for it."]}}